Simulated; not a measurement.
{"formula": "C13H12CuN2O8", "space_group": "P-1", "property": "band gap", "method": {"name": "HSE06, without phonons or spin–orbit coupling", "program": "dft", "known_error": "In our tests on nine magnetic oxides of copper, HSE06's gap was always wider than the measured one, by 1.4 eV on average."}, "notes": ["Excitations within a partly filled d shell can absorb light far below this gap.", "Coordinates of k are in the reciprocal axes of the conventional cell.", "The remaining notes are on the crystal's structure and ground state.", "r²SCAN binds monovalent Cu in oxides too weakly against divalent Cu and the metal, by about 0.1 eV for each Cu atom in our test against measurement. So it makes Cu₂O unstable against CuO and Cu, though the real one is stable.", "r²SCAN+rVV10 can choose the wrong magnetic order, or give one to a crystal that really has none."], "caution": "The crystal's structure or ground state is in some doubt; see the notes after the results.", "structure": {"cell": {"a": 7.018, "b": 9.371, "c": 11.099, "alpha": 106.9, "beta": 91.2, "gamma": 103.48}, "sites": [["N", "2i", 0.1736, 0.1879, 0.485], ["N", "2i", 0.2954, 0.2794, 0.8374], ["H", "2i", 0.0315, 0.6648, 0.712], ["H", "2i", 0.009, 0.0954, 0.1316], ["H", "2i", 0.077, 0.3859, 0.516], ["H", "2i", 0.1468, 0.7632, 0.0104], ["H", "2i", 0.2445, 0.5393, 0.105], ["H", "2i", 0.2624, 0.9848, 0.4385], ["H", "2i", 0.3447, 0.5904, 0.6438], ["H", "2i", 0.3309, 0.6974, 0.3388], ["H", "2i", 0.3689, 0.3576, 0.1924], ["H", "2i", 0.4201, 0.7673, 0.671], ["H", "2i", 0.4048, 0.6491, 0.4529], ["H", "2i", 0.4374, 0.1204, 0.0454], ["Cu", "2i", 0.2772, 0.2467, 0.6608], ["C", "2i", 0.0323, 0.2552, 0.3181], ["C", "2i", 0.0551, 0.1219, 0.2311], ["C", "2i", 0.0924, 0.284, 0.4439], ["C", "2i", 0.136, 0.021, 0.2738], ["C", "2i", 0.1619, 0.875, 0.1867], ["C", "2i", 0.1936, 0.501, 0.839], ["C", "2i", 0.1948, 0.0584, 0.4018], ["C", "2i", 0.2545, 0.4051, 0.913], ["C", "2i", 0.2763, 0.4363, 0.0432], ["C", "2i", 0.345, 0.3333, 0.0908], ["C", "2i", 0.3557, 0.1771, 0.88], ["C", "2i", 0.3816, 0.0426, 0.7729], ["C", "2i", 0.3845, 0.2012, 0.0092], ["O", "2i", 0.13, 0.864, 0.0666], ["O", "2i", 0.148, 0.6221, 0.8917], ["O", "2i", 0.196, 0.4476, 0.7187], ["O", "2i", 0.2059, 0.7744, 0.223], ["O", "2i", 0.3435, 0.05, 0.6617], ["O", "2i", 0.4205, 0.6677, 0.6095], ["O", "2i", 0.4335, 0.9355, 0.7967], ["O", "2i", 0.4174, 0.6412, 0.3627]], "relaxed_in": "r²SCAN+rVV10", "starting_structure": "a measured one from the Crystallography Open Database"}, "values": {"band_gap_eV": 3.86, "gap_type": "direct", "valence_top_at": "zone-boundary point k = (0, 0.5, −0.5)", "conduction_bottom_at": "zone-boundary point k = (0, 0.5, −0.5)", "least_direct_gap_eV": 3.86, "sizes_of_the_largest_moments_within_atomic_spheres_μB": {"Cu": 0.73}}, "ground_state": {"method": "r²SCAN+rVV10", "program": "dft", "energy_above_hull_meV_per_atom": 181, "band_gap_eV": 1.82, "magnetic_order": "antiferromagnetic", "kind_of_order_is_decided_in_this_method": false}, "notes_on_the_results": {"notes": ["The valence bands are as high at Γ, to within 0.01 eV.", "The remaining notes are on the crystal's structure and ground state.", "Its volume ends 7% smaller than in the measured structure from which it began. The calculation leaves out thermal and zero-point expansion.", "The magnetic order is undecided, since the lowest states are too close to rank with confidence.", "The gap depends on the order: in r²SCAN+rVV10 and on the same k-points, another state, with a net moment of 1.0 μB per formula unit, has a gap that is 0.06 eV narrower."]}, "run_times": {"this_property": ["HSE06 single point with band energies (72 atoms, 12 k-points, bands at 7 k-points, spin-polarised): 3.4 min on 32 vCPUs (Intel Xeon)."]}}